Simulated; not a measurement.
{"series": "dissociative adsorption, as the crystal changes (reaction: SiH₂Cl₂(g) → SiHCl₂* + H*; face: (001)-2×1; cover of the other sites: H; site: the two atoms of one dimer)", "what_changes": "the crystal", "about": "These values are gathered from the members' own records, and the series may have further members that aren't given here. A pair of members is compared in the methods that have both. The methods disagree on it if two put it in opposite orders, each by more than any stated margin, and it's otherwise too close to tell if one is within that margin. Signs are counted likewise. A percentage is null where the mean size is within the margin. Agreement between methods doesn't show that they're right.", "quantities": [{"quantity": "the barrier from the lowest earlier minimum on the surface to the saddle, in eV", "methods_and_checks": [{"for": ["3C-SiC, at the two atoms of one dimer (bare Si and bare Si)"], "about": "Plane-wave PAW DFT on slabs in the DFT code, with no zero-point terms. A learned potential proposed the structures, r²SCAN+rVV10 converged them, and any other method is a single point on those. This sort of step missed our check against measurements. Against 3 measured activation energies of hydrides' and HCl's sticking on Si(001) and Ge(001), with zero-point terms added and the lowest of our mechanisms for each, r²SCAN+rVV10 was off by 0.33 eV on average (98% of their mean size), and too low in each. On the same structures the error was 0.26 eV (77%) in HSE06-D3(BJ), 0.21 eV (62%) in rev-vdW-DF2, 0.19 eV (57%) in RPBE. An apparent activation energy of sticking is only a rough measure of the saddle's energy from the gas. RPBE has no dispersion term, so can put a state that dispersion binds, as it does a large adsorbed molecule, far too high. The methods' agreement is therefore also counted without it."}, {"for": ["Ge, at the two atoms of one dimer (bare Ge and bare Ge)", "Si, at the two atoms of one dimer (bare Si and bare Si)"], "about": "Plane-wave PAW DFT on slabs in the DFT code, with no zero-point terms. A learned potential proposed the structures, r²SCAN+rVV10 converged them, and any other method is a single point on those. This sort of step missed our check against measurements. Against 3 measured activation energies of hydrides' and HCl's sticking on Si(001) and Ge(001), with zero-point terms added and the lowest of our mechanisms for each, r²SCAN+rVV10 was off by 0.33 eV on average (98% of their mean size), and too low in each. On the same structures the error was 0.26 eV (77%) in HSE06-D3(BJ), 0.21 eV (62%) in rev-vdW-DF2, 0.19 eV (57%) in RPBE. An apparent activation energy of sticking is only a rough measure of the saddle's energy from the gas. RPBE has no dispersion term, so can put a state that dispersion binds, as it does a large adsorbed molecule, far too high. The methods' agreement is therefore also counted without it. A value “on a cluster” is a hybrid's on the slab, corrected to the named method on a cluster that is cut from it, and so isn't independent of that hybrid's."}], "members": [{"member": "3C-SiC, at the two atoms of one dimer (bare Si and bare Si)", "note": "Its own record lists a doubt.", "r²SCAN+rVV10": 0.13, "HSE06-D3(BJ)": 0.08, "rev-vdW-DF2": 0.18, "RPBE": 0.24}, {"member": "Ge, at the two atoms of one dimer (bare Ge and bare Ge)", "r²SCAN+rVV10": 0.46, "HSE06-D3(BJ)": 0.55, "rev-vdW-DF2": 0.61, "RPBE": 0.52, "ωB97M-V on a cluster": 0.75}, {"member": "Si, at the two atoms of one dimer (bare Si and bare Si)", "r²SCAN+rVV10": 0.11, "CCSD(T) on a cluster": 0.2, "HSE06-D3(BJ)": 0.09, "rev-vdW-DF2": 0.17, "RPBE": 0.22, "ωB97M-V on a cluster": 0.17}], "agreement": {"margin": 0.03, "all methods but RPBE and ωB97M-V on a cluster and CCSD(T) on a cluster": {"on_each_member's_sign": {"agree": 3, "disagree": 0}, "on_each_pair's_order": {"agree": 2, "disagree": 0, "too_close_to_tell": 1}}, "all methods": {"on_each_member's_sign": {"agree": 3, "disagree": 0}, "on_each_pair's_order": {"agree": 2, "disagree": 0, "too_close_to_tell": 1}}, "HSE06-D3(BJ) against r²SCAN+rVV10": {"on_each_member's_sign": {"agree": 3, "disagree": 0}, "on_each_pair's_order": {"agree": 2, "disagree": 0, "too_close_to_tell": 1}, "mean_difference": 0.00667, "mean_absolute_difference_as_percent_of_the_mean_size": 22.9, "mean_absolute_difference_in_changes_between_members_as_percent_of_their_mean_size": 40.0}, "rev-vdW-DF2 against r²SCAN+rVV10": {"on_each_member's_sign": {"agree": 3, "disagree": 0}, "on_each_pair's_order": {"agree": 2, "disagree": 0, "too_close_to_tell": 1}, "mean_difference": 0.0867, "mean_absolute_difference_as_percent_of_the_mean_size": 37.1, "mean_absolute_difference_in_changes_between_members_as_percent_of_their_mean_size": 28.6}, "RPBE against r²SCAN+rVV10": {"on_each_member's_sign": {"agree": 3, "disagree": 0}, "on_each_pair's_order": {"agree": 2, "disagree": 0, "too_close_to_tell": 1}, "mean_difference": 0.0933, "mean_absolute_difference_as_percent_of_the_mean_size": 40.0, "mean_absolute_difference_in_changes_between_members_as_percent_of_their_mean_size": 14.3}, "ωB97M-V on a cluster against r²SCAN+rVV10": {"on_each_member's_sign": {"agree": 2, "disagree": 0}, "on_each_pair's_order": {"agree": 1, "disagree": 0}, "mean_difference": 0.175, "mean_absolute_difference_as_percent_of_the_mean_size": 61.4, "mean_absolute_difference_in_changes_between_members_as_percent_of_their_mean_size": 65.7}}}, {"quantity": "the largest rise on the whole way from the reactants to the products, any desorption included, in eV", "methods_and_checks": [{"for": ["3C-SiC, at the two atoms of one dimer (bare Si and bare Si)"], "about": "Plane-wave PAW DFT on slabs in the DFT code, with no zero-point terms. A learned potential proposed the structures, r²SCAN+rVV10 converged them, and any other method is a single point on those. This sort of step missed our check against measurements. Against 3 measured activation energies of hydrides' and HCl's sticking on Si(001) and Ge(001), with zero-point terms added and the lowest of our mechanisms for each, r²SCAN+rVV10 was off by 0.33 eV on average (98% of their mean size), and too low in each. On the same structures the error was 0.26 eV (77%) in HSE06-D3(BJ), 0.21 eV (62%) in rev-vdW-DF2, 0.19 eV (57%) in RPBE. An apparent activation energy of sticking is only a rough measure of the saddle's energy from the gas. RPBE has no dispersion term, so can put a state that dispersion binds, as it does a large adsorbed molecule, far too high. The methods' agreement is therefore also counted without it."}, {"for": ["Ge, at the two atoms of one dimer (bare Ge and bare Ge)", "Si, at the two atoms of one dimer (bare Si and bare Si)"], "about": "Plane-wave PAW DFT on slabs in the DFT code, with no zero-point terms. A learned potential proposed the structures, r²SCAN+rVV10 converged them, and any other method is a single point on those. This sort of step missed our check against measurements. Against 3 measured activation energies of hydrides' and HCl's sticking on Si(001) and Ge(001), with zero-point terms added and the lowest of our mechanisms for each, r²SCAN+rVV10 was off by 0.33 eV on average (98% of their mean size), and too low in each. On the same structures the error was 0.26 eV (77%) in HSE06-D3(BJ), 0.21 eV (62%) in rev-vdW-DF2, 0.19 eV (57%) in RPBE. An apparent activation energy of sticking is only a rough measure of the saddle's energy from the gas. RPBE has no dispersion term, so can put a state that dispersion binds, as it does a large adsorbed molecule, far too high. The methods' agreement is therefore also counted without it. A value “on a cluster” is a hybrid's on the slab, corrected to the named method on a cluster that is cut from it, and so isn't independent of that hybrid's."}], "members": [{"member": "3C-SiC, at the two atoms of one dimer (bare Si and bare Si)", "note": "Its own record lists a doubt.", "r²SCAN+rVV10": 0.13, "HSE06-D3(BJ)": 0.08, "rev-vdW-DF2": 0.18, "RPBE": 0.45}, {"member": "Ge, at the two atoms of one dimer (bare Ge and bare Ge)", "r²SCAN+rVV10": 0.46, "HSE06-D3(BJ)": 0.55, "rev-vdW-DF2": 0.61, "RPBE": 0.73, "ωB97M-V on a cluster": 0.75}, {"member": "Si, at the two atoms of one dimer (bare Si and bare Si)", "r²SCAN+rVV10": 0.11, "CCSD(T) on a cluster": 0.2, "HSE06-D3(BJ)": 0.09, "rev-vdW-DF2": 0.17, "RPBE": 0.37, "ωB97M-V on a cluster": 0.17}], "agreement": {"margin": 0.03, "all methods but RPBE and ωB97M-V on a cluster and CCSD(T) on a cluster": {"on_each_member's_sign": {"agree": 3, "disagree": 0}, "on_each_pair's_order": {"agree": 2, "disagree": 0, "too_close_to_tell": 1}}, "all methods": {"on_each_member's_sign": {"agree": 3, "disagree": 0}, "on_each_pair's_order": {"agree": 2, "disagree": 0, "too_close_to_tell": 1}}, "HSE06-D3(BJ) against r²SCAN+rVV10": {"on_each_member's_sign": {"agree": 3, "disagree": 0}, "on_each_pair's_order": {"agree": 2, "disagree": 0, "too_close_to_tell": 1}, "mean_difference": 0.00667, "mean_absolute_difference_as_percent_of_the_mean_size": 22.9, "mean_absolute_difference_in_changes_between_members_as_percent_of_their_mean_size": 40.0}, "rev-vdW-DF2 against r²SCAN+rVV10": {"on_each_member's_sign": {"agree": 3, "disagree": 0}, "on_each_pair's_order": {"agree": 2, "disagree": 0, "too_close_to_tell": 1}, "mean_difference": 0.0867, "mean_absolute_difference_as_percent_of_the_mean_size": 37.1, "mean_absolute_difference_in_changes_between_members_as_percent_of_their_mean_size": 28.6}, "RPBE against r²SCAN+rVV10": {"on_each_member's_sign": {"agree": 3, "disagree": 0}, "on_each_pair's_order": {"agree": 2, "disagree": 0, "too_close_to_tell": 1}, "mean_difference": 0.283, "mean_absolute_difference_as_percent_of_the_mean_size": 121.4, "mean_absolute_difference_in_changes_between_members_as_percent_of_their_mean_size": 17.1}, "ωB97M-V on a cluster against r²SCAN+rVV10": {"on_each_member's_sign": {"agree": 2, "disagree": 0}, "on_each_pair's_order": {"agree": 1, "disagree": 0}, "mean_difference": 0.175, "mean_absolute_difference_as_percent_of_the_mean_size": 61.4, "mean_absolute_difference_in_changes_between_members_as_percent_of_their_mean_size": 65.7}}}, {"quantity": "the saddle's energy from the gas, in eV", "methods_and_checks": [{"for": ["3C-SiC, at the two atoms of one dimer (bare Si and bare Si)"], "about": "Plane-wave PAW DFT on slabs in the DFT code, with no zero-point terms. A learned potential proposed the structures, r²SCAN+rVV10 converged them, and any other method is a single point on those. This sort of step missed our check against measurements. Against 3 measured activation energies of hydrides' and HCl's sticking on Si(001) and Ge(001), with zero-point terms added and the lowest of our mechanisms for each, r²SCAN+rVV10 was off by 0.33 eV on average (98% of their mean size), and too low in each. On the same structures the error was 0.26 eV (77%) in HSE06-D3(BJ), 0.21 eV (62%) in rev-vdW-DF2, 0.19 eV (57%) in RPBE. An apparent activation energy of sticking is only a rough measure of the saddle's energy from the gas. RPBE has no dispersion term, so can put a state that dispersion binds, as it does a large adsorbed molecule, far too high. The methods' agreement is therefore also counted without it."}, {"for": ["Ge, at the two atoms of one dimer (bare Ge and bare Ge)", "Si, at the two atoms of one dimer (bare Si and bare Si)"], "about": "Plane-wave PAW DFT on slabs in the DFT code, with no zero-point terms. A learned potential proposed the structures, r²SCAN+rVV10 converged them, and any other method is a single point on those. This sort of step missed our check against measurements. Against 3 measured activation energies of hydrides' and HCl's sticking on Si(001) and Ge(001), with zero-point terms added and the lowest of our mechanisms for each, r²SCAN+rVV10 was off by 0.33 eV on average (98% of their mean size), and too low in each. On the same structures the error was 0.26 eV (77%) in HSE06-D3(BJ), 0.21 eV (62%) in rev-vdW-DF2, 0.19 eV (57%) in RPBE. An apparent activation energy of sticking is only a rough measure of the saddle's energy from the gas. RPBE has no dispersion term, so can put a state that dispersion binds, as it does a large adsorbed molecule, far too high. The methods' agreement is therefore also counted without it. A value “on a cluster” is a hybrid's on the slab, corrected to the named method on a cluster that is cut from it, and so isn't independent of that hybrid's."}], "members": [{"member": "3C-SiC, at the two atoms of one dimer (bare Si and bare Si)", "note": "Its own record lists a doubt.", "r²SCAN+rVV10": -0.4, "HSE06-D3(BJ)": -0.66, "rev-vdW-DF2": -0.27, "RPBE": 0.45}, {"member": "Ge, at the two atoms of one dimer (bare Ge and bare Ge)", "r²SCAN+rVV10": 0.05, "HSE06-D3(BJ)": -0.03, "rev-vdW-DF2": 0.22, "RPBE": 0.73, "ωB97M-V on a cluster": 0.18}, {"member": "Si, at the two atoms of one dimer (bare Si and bare Si)", "r²SCAN+rVV10": -0.23, "CCSD(T) on a cluster": -0.1, "HSE06-D3(BJ)": -0.4, "rev-vdW-DF2": -0.16, "RPBE": 0.37, "ωB97M-V on a cluster": -0.23}], "agreement": {"margin": 0.03, "all methods but RPBE and ωB97M-V on a cluster and CCSD(T) on a cluster": {"on_each_member's_sign": {"agree": 2, "disagree": 0, "too_close_to_tell": 1}, "on_each_pair's_order": {"agree": 3, "disagree": 0}}, "all methods": {"on_each_member's_sign": {"agree": 0, "disagree": 2, "too_close_to_tell": 1}, "on_each_pair's_order": {"agree": 2, "disagree": 1}}, "HSE06-D3(BJ) against r²SCAN+rVV10": {"on_each_member's_sign": {"agree": 2, "disagree": 0, "too_close_to_tell": 1}, "on_each_pair's_order": {"agree": 3, "disagree": 0}, "mean_difference": -0.17, "mean_absolute_difference_as_percent_of_the_mean_size": 75.0, "mean_absolute_difference_in_changes_between_members_as_percent_of_their_mean_size": 40.0}, "rev-vdW-DF2 against r²SCAN+rVV10": {"on_each_member's_sign": {"agree": 3, "disagree": 0}, "on_each_pair's_order": {"agree": 3, "disagree": 0}, "mean_difference": 0.123, "mean_absolute_difference_as_percent_of_the_mean_size": 54.4, "mean_absolute_difference_in_changes_between_members_as_percent_of_their_mean_size": 22.2}, "RPBE against r²SCAN+rVV10": {"on_each_member's_sign": {"agree": 1, "disagree": 2}, "on_each_pair's_order": {"agree": 2, "disagree": 1}, "mean_difference": 0.71, "mean_absolute_difference_as_percent_of_the_mean_size": 313.2, "mean_absolute_difference_in_changes_between_members_as_percent_of_their_mean_size": 55.6}, "ωB97M-V on a cluster against r²SCAN+rVV10": {"on_each_member's_sign": {"agree": 2, "disagree": 0}, "on_each_pair's_order": {"agree": 1, "disagree": 0}, "mean_difference": 0.065, "mean_absolute_difference_as_percent_of_the_mean_size": 46.4, "mean_absolute_difference_in_changes_between_members_as_percent_of_their_mean_size": 46.4}}}, {"quantity": "the adsorption energy, in eV", "methods_and_checks": [{"for": ["3C-SiC, at the two atoms of one dimer (bare Si and bare Si)"], "about": "Plane-wave PAW DFT on slabs in the DFT code, with no zero-point terms. A learned potential proposed the structures, r²SCAN+rVV10 converged them, and any other method is a single point on those. This sort of step missed our check against measurements. Against 3 measured activation energies of hydrides' and HCl's sticking on Si(001) and Ge(001), with zero-point terms added and the lowest of our mechanisms for each, r²SCAN+rVV10 was off by 0.33 eV on average (98% of their mean size), and too low in each. On the same structures the error was 0.26 eV (77%) in HSE06-D3(BJ), 0.21 eV (62%) in rev-vdW-DF2, 0.19 eV (57%) in RPBE. An apparent activation energy of sticking is only a rough measure of the saddle's energy from the gas. RPBE has no dispersion term, so can put a state that dispersion binds, as it does a large adsorbed molecule, far too high. The methods' agreement is therefore also counted without it."}, {"for": ["Ge, at the two atoms of one dimer (bare Ge and bare Ge)", "Si, at the two atoms of one dimer (bare Si and bare Si)"], "about": "Plane-wave PAW DFT on slabs in the DFT code, with no zero-point terms. A learned potential proposed the structures, r²SCAN+rVV10 converged them, and any other method is a single point on those. This sort of step missed our check against measurements. Against 3 measured activation energies of hydrides' and HCl's sticking on Si(001) and Ge(001), with zero-point terms added and the lowest of our mechanisms for each, r²SCAN+rVV10 was off by 0.33 eV on average (98% of their mean size), and too low in each. On the same structures the error was 0.26 eV (77%) in HSE06-D3(BJ), 0.21 eV (62%) in rev-vdW-DF2, 0.19 eV (57%) in RPBE. An apparent activation energy of sticking is only a rough measure of the saddle's energy from the gas. RPBE has no dispersion term, so can put a state that dispersion binds, as it does a large adsorbed molecule, far too high. The methods' agreement is therefore also counted without it. A value “on a cluster” is a hybrid's on the slab, corrected to the named method on a cluster that is cut from it, and so isn't independent of that hybrid's."}], "members": [{"member": "3C-SiC, at the two atoms of one dimer (bare Si and bare Si)", "note": "Its own record lists a doubt.", "r²SCAN+rVV10": -0.53, "HSE06-D3(BJ)": -0.74, "rev-vdW-DF2": -0.46, "RPBE": 0.22}, {"member": "Ge, at the two atoms of one dimer (bare Ge and bare Ge)", "r²SCAN+rVV10": -0.41, "HSE06-D3(BJ)": -0.58, "rev-vdW-DF2": -0.4, "RPBE": 0.22, "ωB97M-V on a cluster": -0.57}, {"member": "Si, at the two atoms of one dimer (bare Si and bare Si)", "r²SCAN+rVV10": -0.35, "CCSD(T) on a cluster": -0.3, "HSE06-D3(BJ)": -0.49, "rev-vdW-DF2": -0.33, "RPBE": 0.15, "ωB97M-V on a cluster": -0.4}], "agreement": {"margin": 0.03, "all methods but RPBE and ωB97M-V on a cluster and CCSD(T) on a cluster": {"on_each_member's_sign": {"agree": 3, "disagree": 0}, "on_each_pair's_order": {"agree": 3, "disagree": 0}}, "all methods": {"on_each_member's_sign": {"agree": 0, "disagree": 3}, "on_each_pair's_order": {"agree": 0, "disagree": 2, "too_close_to_tell": 1}}, "HSE06-D3(BJ) against r²SCAN+rVV10": {"on_each_member's_sign": {"agree": 3, "disagree": 0}, "on_each_pair's_order": {"agree": 3, "disagree": 0}, "mean_difference": -0.173, "mean_absolute_difference_as_percent_of_the_mean_size": 40.3, "mean_absolute_difference_in_changes_between_members_as_percent_of_their_mean_size": 38.9}, "rev-vdW-DF2 against r²SCAN+rVV10": {"on_each_member's_sign": {"agree": 3, "disagree": 0}, "on_each_pair's_order": {"agree": 3, "disagree": 0}, "mean_difference": 0.0333, "mean_absolute_difference_as_percent_of_the_mean_size": 7.8, "mean_absolute_difference_in_changes_between_members_as_percent_of_their_mean_size": 33.3}, "RPBE against r²SCAN+rVV10": {"on_each_member's_sign": {"agree": 0, "disagree": 3}, "on_each_pair's_order": {"agree": 0, "disagree": 2, "too_close_to_tell": 1}, "mean_difference": 0.627, "mean_absolute_difference_as_percent_of_the_mean_size": 145.7, "mean_absolute_difference_in_changes_between_members_as_percent_of_their_mean_size": 138.9}, "ωB97M-V on a cluster against r²SCAN+rVV10": {"on_each_member's_sign": {"agree": 2, "disagree": 0}, "on_each_pair's_order": {"agree": 1, "disagree": 0}, "mean_difference": -0.105, "mean_absolute_difference_as_percent_of_the_mean_size": 27.6, "mean_absolute_difference_in_changes_between_members_as_percent_of_their_mean_size": 183.3}}}, {"quantity": "the reaction energy, in eV", "methods_and_checks": [{"for": ["3C-SiC, at the two atoms of one dimer (bare Si and bare Si)"], "about": "Plane-wave PAW DFT on slabs in the DFT code, with no zero-point terms. A learned potential proposed the structures, r²SCAN+rVV10 converged them, and any other method is a single point on those. This sort of step missed our check against measurements. Against 3 measured activation energies of hydrides' and HCl's sticking on Si(001) and Ge(001), with zero-point terms added and the lowest of our mechanisms for each, r²SCAN+rVV10 was off by 0.33 eV on average (98% of their mean size), and too low in each. On the same structures the error was 0.26 eV (77%) in HSE06-D3(BJ), 0.21 eV (62%) in rev-vdW-DF2, 0.19 eV (57%) in RPBE. An apparent activation energy of sticking is only a rough measure of the saddle's energy from the gas. RPBE has no dispersion term, so can put a state that dispersion binds, as it does a large adsorbed molecule, far too high. The methods' agreement is therefore also counted without it."}, {"for": ["Ge, at the two atoms of one dimer (bare Ge and bare Ge)", "Si, at the two atoms of one dimer (bare Si and bare Si)"], "about": "Plane-wave PAW DFT on slabs in the DFT code, with no zero-point terms. A learned potential proposed the structures, r²SCAN+rVV10 converged them, and any other method is a single point on those. This sort of step missed our check against measurements. Against 3 measured activation energies of hydrides' and HCl's sticking on Si(001) and Ge(001), with zero-point terms added and the lowest of our mechanisms for each, r²SCAN+rVV10 was off by 0.33 eV on average (98% of their mean size), and too low in each. On the same structures the error was 0.26 eV (77%) in HSE06-D3(BJ), 0.21 eV (62%) in rev-vdW-DF2, 0.19 eV (57%) in RPBE. An apparent activation energy of sticking is only a rough measure of the saddle's energy from the gas. RPBE has no dispersion term, so can put a state that dispersion binds, as it does a large adsorbed molecule, far too high. The methods' agreement is therefore also counted without it. A value “on a cluster” is a hybrid's on the slab, corrected to the named method on a cluster that is cut from it, and so isn't independent of that hybrid's."}], "members": [{"member": "3C-SiC, at the two atoms of one dimer (bare Si and bare Si)", "note": "Its own record lists a doubt.", "r²SCAN+rVV10": -3.14, "HSE06-D3(BJ)": -3.48, "rev-vdW-DF2": -2.86, "RPBE": -2.07}, {"member": "Ge, at the two atoms of one dimer (bare Ge and bare Ge)", "r²SCAN+rVV10": -1.81, "HSE06-D3(BJ)": -1.95, "rev-vdW-DF2": -1.41, "RPBE": -0.87, "ωB97M-V on a cluster": -1.91}, {"member": "Si, at the two atoms of one dimer (bare Si and bare Si)", "r²SCAN+rVV10": -2.48, "CCSD(T) on a cluster": -2.48, "HSE06-D3(BJ)": -2.62, "rev-vdW-DF2": -2.28, "RPBE": -1.7, "ωB97M-V on a cluster": -2.54}], "agreement": {"margin": 0.03, "all methods but RPBE and ωB97M-V on a cluster and CCSD(T) on a cluster": {"on_each_member's_sign": {"agree": 3, "disagree": 0}, "on_each_pair's_order": {"agree": 3, "disagree": 0}}, "all methods": {"on_each_member's_sign": {"agree": 3, "disagree": 0}, "on_each_pair's_order": {"agree": 3, "disagree": 0}}, "HSE06-D3(BJ) against r²SCAN+rVV10": {"on_each_member's_sign": {"agree": 3, "disagree": 0}, "on_each_pair's_order": {"agree": 3, "disagree": 0}, "mean_difference": -0.207, "mean_absolute_difference_as_percent_of_the_mean_size": 8.3, "mean_absolute_difference_in_changes_between_members_as_percent_of_their_mean_size": 15.0}, "rev-vdW-DF2 against r²SCAN+rVV10": {"on_each_member's_sign": {"agree": 3, "disagree": 0}, "on_each_pair's_order": {"agree": 3, "disagree": 0}, "mean_difference": 0.293, "mean_absolute_difference_as_percent_of_the_mean_size": 11.8, "mean_absolute_difference_in_changes_between_members_as_percent_of_their_mean_size": 15.0}, "RPBE against r²SCAN+rVV10": {"on_each_member's_sign": {"agree": 3, "disagree": 0}, "on_each_pair's_order": {"agree": 3, "disagree": 0}, "mean_difference": 0.93, "mean_absolute_difference_as_percent_of_the_mean_size": 37.6, "mean_absolute_difference_in_changes_between_members_as_percent_of_their_mean_size": 21.8}, "ωB97M-V on a cluster against r²SCAN+rVV10": {"on_each_member's_sign": {"agree": 2, "disagree": 0}, "on_each_pair's_order": {"agree": 1, "disagree": 0}, "mean_difference": -0.08, "mean_absolute_difference_as_percent_of_the_mean_size": 3.7, "mean_absolute_difference_in_changes_between_members_as_percent_of_their_mean_size": 6.0}}}]}